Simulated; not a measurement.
{"material": "amorphous Ni₅₀W₃₈B₁₂", "nominal_atomic_percent": {"B": 12.0, "Ni": 50.0, "W": 38.0}, "how_its_cells_were_made": "The learned potential PET-MAD-S 1.6 cooled 6 melts of about 100 atoms (starting temperature 4400 to 4500 K) at 120 K/ps, with its pressure corrected to DFT's, to 45% of their starting temperature, and then to 300 K in a few ps. VASP, in r²SCAN at one k-point, without spin, then relaxed each glass's atoms and volume at 0 K. So fast a quench leaves more disorder than a real glass has, and the composition may really crystallise or unmix.", "cell": "Number 1 of 6. One cell's values scatter about the glass's.", "atoms_in_the_cell": {"B": 12, "Ni": 50, "W": 38}, "structure": {"method": "A learned potential's quench, relaxed in r²SCAN by VASP.", "cubic_cell_side_angstrom": 10.651, "positions_angstrom": {"B": [[6.03, 3.0, 4.98], [8.38, 6.17, 0.41], [5.57, 0.07, 2.56], [9.29, 7.78, 2.64], [4.09, 9.21, 6.58], [8.44, 9.96, 5.07], [8.34, 9.33, 7.98], [5.56, 8.13, 9.0], [3.54, 5.8, 8.31], [8.55, 4.28, 3.44], [3.24, 10.04, 0.37], [10.04, 2.06, 10.57]], "Ni": [[1.01, 5.62, 4.25], [3.58, 4.84, 10.16], [5.79, 9.0, 3.45], [8.07, 9.9, 2.91], [10.12, 2.0, 8.61], [0.32, 4.26, 7.81], [3.44, 8.6, 2.55], [9.69, 6.86, 4.47], [0.17, 10.56, 5.6], [7.52, 4.72, 9.92], [8.8, 3.17, 1.7], [7.21, 5.2, 1.7], [10.31, 2.33, 6.13], [1.57, 3.7, 5.79], [3.64, 7.33, 9.55], [2.89, 3.95, 7.9], [3.41, 6.64, 1.12], [2.7, 1.13, 10.22], [9.58, 5.6, 2.3], [3.23, 2.93, 1.06], [10.32, 6.78, 0.39], [7.57, 7.65, 1.66], [4.48, 7.46, 7.37], [0.95, 7.95, 5.4], [8.18, 2.88, 5.05], [1.86, 9.58, 4.08], [3.12, 6.12, 3.35], [6.76, 4.59, 6.16], [0.47, 10.32, 2.28], [7.48, 5.74, 4.08], [9.64, 8.96, 0.97], [4.6, 4.68, 1.99], [2.43, 10.35, 6.5], [9.37, 8.74, 6.44], [6.56, 6.44, 8.08], [8.16, 6.67, 6.41], [10.41, 8.33, 9.18], [10.5, 6.7, 7.12], [0.33, 10.31, 7.93], [9.03, 10.46, 9.49], [7.09, 1.43, 2.1], [5.86, 6.88, 5.4], [6.77, 3.5, 3.2], [4.97, 4.67, 4.33], [4.86, 0.35, 6.84], [7.75, 8.09, 4.36], [4.43, 5.24, 6.5], [9.18, 6.11, 8.87], [9.28, 0.78, 1.2], [10.04, 9.12, 3.97]], "W": [[5.1, 8.74, 0.59], [0.79, 2.16, 1.7], [6.56, 2.12, 7.02], [0.65, 0.07, 10.36], [1.52, 3.22, 9.88], [2.82, 0.51, 2.22], [5.72, 6.28, 10.64], [5.81, 3.34, 0.49], [5.51, 4.23, 8.47], [9.49, 1.05, 3.82], [8.49, 3.73, 7.85], [1.46, 5.07, 1.42], [3.8, 9.81, 8.88], [7.65, 2.04, 9.78], [6.66, 0.72, 4.65], [4.7, 2.13, 3.12], [1.36, 6.05, 9.24], [1.88, 8.29, 7.77], [5.45, 6.75, 2.82], [3.99, 2.53, 5.85], [1.77, 1.45, 4.53], [2.68, 3.74, 3.49], [8.67, 0.66, 6.95], [2.11, 5.96, 6.44], [10.57, 3.47, 3.69], [9.95, 4.33, 10.45], [0.97, 7.55, 2.66], [1.76, 8.41, 0.28], [6.46, 10.36, 8.8], [6.57, 9.06, 6.36], [3.5, 7.81, 5.03], [4.46, 1.97, 8.76], [4.13, 10.41, 4.55], [5.05, 0.87, 0.48], [7.3, 10.09, 0.69], [9.62, 4.82, 5.7], [1.72, 1.76, 7.54], [7.74, 8.01, 9.67]]}}, "density": {"method": "The volume that VASP's r²SCAN gave after the learned potential's quench.", "known_error": "Against 31 measured amorphous metals it was 3% high on average, and its root-mean-square error in a change was 9%.", "g_per_cm3": 13.8}, "resistivity": {"method": "Calculated by the Kubo–Greenwood formula, in r²SCAN without spin, by our plane-wave PAW DFT code, at 500 eV on a shifted 3×3×3 mesh. The formula's delta function is broadened to a half-width of 0.1 eV at 1/e of its height. The conductivity is averaged over the axes. The structure is VASP's relaxed one, with no thermal motion, so the temperature enters only by the Fermi function. Spin–orbit coupling, localisation beyond the cell, and a real sample's impurities, voids and surfaces are left out.", "known_error": "It narrowly missed our bar on 93 measured amorphous metals with under 40% of Mn, Fe and Co. It was about 10% low on average, and the root-mean-square error of the logarithm was 26% (32% among films), against 53% for one constant. By a split made afterwards, the 71 that are based on transition metals give 21% against 28%, with 83% of clearly different pairs in the right order, where our bar is 85%. All ten that measure over 300 µΩ cm came out at 0.4 to 0.7 of that. Only one of the 93 held nitrogen, and none was a boride or phosphide of an early transition metal.", "cautions": ["Some of these results are doubtful; see the notes after them."], "at_300_k_microohm_cm": 156.0, "at_other_broadenings_microohm_cm": {"0.05 eV": 165.0, "0.2 eV": 148.0, "0.4 eV": 142.0}, "notes_on_the_results": {"cautions": ["In this cell, the program found no broadening at which the conductivity is level at 300 K.", "Among the checked alloys that were calculated at 100 to 200 µΩ cm, one constant did as well as this method (22%), so a small difference from another such alloy may not be real."]}}, "density_of_states": {"method": "Our sums over the same levels, in r²SCAN without spin, by our plane-wave PAW DFT code, each broadened by exp(−x²/s²) with s = 0.15 eV, and counting both spins.", "known_error": "It wasn't checked against measurements. A measured Sommerfeld coefficient is larger than the bare one, by the electrons' coupling to vibrations and spins.", "at_the_fermi_level_per_ev_and_atom": 0.71}, "run_times": ["r²SCAN ground state and Kubo–Greenwood sums in our DFT code (100 atoms): 244 s on 16 vCPUs (AMD EPYC)."]}